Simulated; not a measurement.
{"formula": "SrB2Se4", "space_group": "Cc", "property": "band gap", "method": {"name": "HSE06, without phonons or spin–orbit coupling, but for the values that name the coupling", "program": "dft", "known_error": "In our tests on 150 semiconductors to which it gave 1 to 4 eV, HSE06 missed the measured gap by 0.3 eV on average, and was up to about 1 eV too narrow in ionic ones."}, "notes": ["HSE06's band edges were sought on its k-mesh, at points where the ground state's bands lie at or near their edges, and where its own levels pointed to a narrower gap. So a place that symmetry doesn't fix is usually taken from those bands, and is only rough.", "Coordinates of k are in the reciprocal axes of the conventional cell."], "caution": "The crystal's structure or ground state is in some doubt; see the notes after the results.", "values": {"band_gap_eV": 3.02, "gap_type": "indirect", "valence_top_at": "zone-boundary point k = (0, 1, 0)", "conduction_bottom_at": "near k = (0.44, 0, −0.44)", "least_direct_gap_eV": 3.25, "least_direct_gap_at": "near k = (0.45, 0, −0.54)", "band_gap_with_spin_orbit_eV": 3.01}, "structure": {"cell": {"a": 6.882, "b": 16.039, "c": 6.402, "beta": 110.77}, "sites": [["Sr", "4a", 0, 0.1579, 0], ["B", "4a", 0.0813, 0.4809, 0.8848], ["B", "4a", 0.3051, 0.1376, 0.5591], ["Se", "4a", 0.0969, 0.2232, 0.4978], ["Se", "4a", 0.2732, 0.4929, 0.7064], ["Se", "4a", 0.3168, 0.0556, 0.7849], ["Se", "4a", 0.4714, 0.1403, 0.3676]], "relaxed_in": "r²SCAN", "starting_structure": "a calculated one from the Open Quantum Materials Database"}, "ground_state": {"method": "r²SCAN", "program": "dft", "energy_above_hull_meV_per_atom": 35, "band_gap_eV": 2.51, "magnetic_order": "none"}, "notes_on_the_results": {"notes": ["The gap with spin–orbit coupling is HSE06's, less the 0.01 eV that the coupling takes from the gap in r²SCAN on this structure.", "The remaining notes are on the crystal's structure and ground state.", "Another structure of this formula, one from our own calculations in space group Cccm, lies 26 meV per atom below the crystal."]}, "run_times": {"this_property": ["HSE06 single point with band energies (14 atoms, 32 k-points, bands at 4 k-points): 40 s on 16 vCPUs (AMD EPYC).", "r²SCAN+SOC single point with band energies (14 atoms, 32 k-points, with a search for the band edges over many further k-points): 64 s on 16 vCPUs (AMD EPYC).", "Together these used 28 vCPU-minutes.", "Of these, the runs added for a study of the band edges with spin–orbit coupling (methods run: r²SCAN+SOC) used 17 vCPU-minutes.", "A calculation may also rest on runs that weren't added for it."]}}